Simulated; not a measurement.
{"formula": "CaCO3", "space_group": "C2/c", "property": "relaxed structure and formation energy", "method": {"name": "r²SCAN", "program": "dft", "known_error": "On oxides and halides in our tests, it missed measured formation enthalpies by 0.07 eV per atom and volumes by 1% on average. Its competing phases and elements may have used any of our builds. Put on one zero, their energies agreed within 0.13 meV per atom in nine of ten, but about one magnetic run in fifty ended in another state."}, "notes": ["A learned potential took the relaxation's first steps, and DFT finished it. No distortion of lower symmetry was looked for, except any that an order of spins or orbitals brings, so the crystal may be unstable against one.", "The hull is built from a list of measured and predicted phases of these elements, in the same method. Most of those were relaxed by a learned potential and then loosely by DFT, which in a few left the potential's cell as it was.", "A label such as Ca1 counts that element's sites, in the structure's order.", "The formation energy is relative to fcc Ca, graphite and O₂ molecules.", "The gap in r²SCAN is typically 20 to 30% too narrow, by our tests."], "structure": {"cell": {"a": 12.323, "b": 7.181, "c": 9.389, "beta": 115.38}, "sites": [["Ca", "4c", 0.25, 0.25, 0], ["Ca", "8f", 0.0745, 0.2276, 0.4989], ["C", "4e", 0, 0.549, 0.25], ["C", "8f", 0.1907, 0.1026, 0.2658], ["O", "4e", 0, 0.37, 0.25], ["O", "8f", 0.0452, 0.3643, 0.8831], ["O", "8f", 0.1003, 0.0555, 0.1386], ["O", "8f", 0.1984, 0.0601, 0.4032], ["O", "8f", 0.2237, 0.3047, 0.7437]], "relaxed_in": "r²SCAN", "before_relaxation": {"source": "a calculated one from the Materials Project", "space_group": "C2/c", "cell": {"a": 12.307, "b": 7.184, "c": 9.414, "beta": 115.3}, "sites": [["Ca", "4c", 0.25, 0.25, 0], ["Ca", "8f", 0.0749, 0.2278, 0.4992], ["C", "4e", 0, 0.5487, 0.25], ["C", "8f", 0.1904, 0.1031, 0.2657], ["O", "4e", 0, 0.3691, 0.25], ["O", "8f", 0.0451, 0.3645, 0.8832], ["O", "8f", 0.0997, 0.0548, 0.1389], ["O", "8f", 0.1989, 0.0602, 0.4036], ["O", "8f", 0.2242, 0.3025, 0.7443]]}}, "values": {"formation_energy_eV_per_atom": -2.427, "energy_above_hull_meV_per_atom": 7, "cohesive_energy_eV_per_atom": 6.07, "band_gap_eV": 5.8, "gap_is_direct": false, "least_direct_gap_eV": 5.84, "density_g_per_cm3": 2.66, "volume_Å3_per_atom": 12.51, "magnetic_order": "none", "dimensions_of_bonding": 3, "is_polar": false, "nearest_neighbours_Å": {"C–O": 1.28, "Ca–O": 2.31}, "neighbours": {"Ca1": "6 O (2 at 2.32, 2 at 2.39 and 2 at 2.42 Å) [CaO₆ octahedron, angles 79 to 101°; 2 more O at 3.02 Å]", "Ca2": "8 O (6 at 2.31 to 2.40 and 2 at 2.97 to 3.09 Å)", "C1 and C2": "3 O at 1.28 to 1.29 Å", "O1, O3 and O5": "1 C at 1.28 to 1.29 Å and 2 Ca at 2.31 to 2.37 Å", "O2 and O4": "1 C at 1.29 Å and 3 Ca (2 at 2.39 to 2.42 and 1 at 2.97 to 3.09 Å)"}, "shortest_distances_of_other_pairs_Å": {"Ca–C": 3.04, "Ca–Ca": 3.75}, "lowest_mixture_of_other_formulas": [{"formula": "Ca2CO4", "space_group": "Pnma", "share_of_atoms": 0.7, "formation_energy_eV_per_atom": -2.573}, {"formula": "CO2", "space_group": "Pa-3", "share_of_atoms": 0.3, "formation_energy_eV_per_atom": -1.365, "structure_is_from": "the Materials Project"}], "energy_above_that_mixture_meV_per_atom": -216}, "measured": ["Measured on CaCO3 (R-3c): cohesive energy 2849.3 kJ/mol (298 K, standard enthalpy of atomisation).", "Measured on CaCO3 (R-3c): cohesive energy 2849.3 kJ/mol, or 5.9062 eV per atom (298.15 K, enthalpy of atomisation at 298 K).", "Measured on CaCO3 (R-3c): cohesive energy 5.908 eV per atom (standard enthalpy of atomisation).", "Measured on CaCO3 (phase not stated): density 2700 kg/m³ (biological mineral).", "Measured on CaCO3 (calcite, R-3c): density 2.71 g/cm³ (298 K).", "Measured on CaCO3 (hexagonal): density 2.71 g/cm³ (single crystal).", "Measured on CaCO3 (trigonal, R-3c): formation enthalpy -1207 kJ/mol.", "Measured on CaCO3 (α (calcite)): formation enthalpy -1208 kJ/mol (298 K).", "Measured on CaCO3 (R-3c): formation enthalpy -1206.9 kJ/mol, or -2.5017 eV/atom (298 K).", "Measured: volume 12.03 Å³/atom (diffraction)."], "notes_on_the_results": {"notes": ["Through its 6 O, Ca1 shares edges with 2 Ca, and corners with 6 Ca (Ca–O–Ca 112 to 134°) and 6 C. Through its 8 O, Ca2 shares edges with 4 Ca and 2 C, and corners with 4 Ca and 4 C. Through its 3 O, C1 shares edges with 2 Ca, and corners with 4 Ca. Through its 3 O, C2 shares an edge with 1 Ca, and corners with 5 Ca.", "The crystal lies 7 meV per atom above another structure of this formula, a measured one (COD 9000965) in space group R-3c. That structure has a formation energy of −2.433 eV per atom and 12.3 Å³ per atom, and is listed with 10 atoms in its primitive cell. On its own mesh of k-points, that structure's gap is 5.8 eV in r²SCAN.", "No moments survive from a start with parallel spins.", "The band gap is indirect, from a point near k = (1, 0.25, 0) to Γ. The least direct gap lies at Γ. Here k is in the reciprocal axes of the conventional cell."]}, "run_times": {"relaxation_and_ground_state": ["The learned potential PET-MAD, first guess at the structure, which DFT may not use (30 atoms): 11 s on 4 vCPUs (Intel Xeon).", "r²SCAN single point, 2 runs (30 atoms): 11 s (108 k-points) and 12 s (24 k-points, spin-polarised) on 16 vCPUs (AMD EPYC).", "r²SCAN relaxation (30 atoms, 24 k-points, 5 steps): 12 s on 16 vCPUs (AMD EPYC).", "r²SCAN single point with band energies, 2 runs (30 atoms, 24 k-points): 8 s (bands at 13 k-points) and 19 s (bands at 62 k-points) on 16 vCPUs (AMD EPYC).", "Together these used 17 vCPU-minutes."]}}